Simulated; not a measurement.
{"formula": "CoRuP4", "space_group": "P2/m", "property": "relaxed structure and formation energy", "method": {"name": "r²SCAN", "program": "dft", "known_error": "On compounds other than oxides and halides in our tests, it missed measured formation enthalpies by 0.06 eV per atom and volumes by 1.6% on average. Its competing phases and elements may have used any of our builds. Put on one zero, their energies agreed within 0.13 meV per atom in nine of ten, but about one magnetic run in fifty ended in another state."}, "notes": ["A learned potential took the relaxation's first steps, and DFT finished it. No distortion of lower symmetry was looked for, except any that an order of spins or orbitals brings, so the crystal may be unstable against one.", "The hull is built from a list of measured and predicted phases of these elements, in the same method. Most of those were relaxed by a learned potential and then loosely by DFT, which in a few left the potential's cell as it was.", "In our tests the cohesive energies of 22 transition metals missed by 0.4 eV per atom on average, and a compound carries its elements' errors in proportion.", "The states at the Fermi level are averaged over about 0.1 eV.", "A label such as P1 counts that element's sites, in the structure's order.", "Our list of phases has no other structure of this formula, so none was compared.", "r²SCAN puts the magnetic metals Cr, Fe and Co too low in energy beside many of their compounds, so one that has been made can seem unstable, most of all where that element is among its competing phases. In our tests, the formation energies of CoSb, Co₂P, Zr₂Co, HfCo₂, FeGe, FeSi and Cr₃Si lay about 0.1 to 0.2 eV per atom above measured ones, but those of Pt's alloys with Cr or Fe (CrPt₃, FePt, FePt₃ and Fe₃Pt) lay about as far below."], "values": {"formation_energy_eV_per_atom": -0.57, "energy_above_hull_meV_per_atom": 34, "cohesive_energy_eV_per_atom": 4.66, "band_gap_eV": 0.0, "states_at_fermi_level_per_eV_per_atom": 0.16, "unenhanced_sommerfeld_coefficient_mJ_per_K2_per_mol_of_atoms": 0.39, "density_g_per_cm3": 5.71, "volume_Å3_per_atom": 13.77, "magnetic_order": "none", "dimensions_of_bonding": 3, "is_polar": false, "nearest_neighbours_Å": {"P–P": 2.22, "Co–P": 2.24, "Ru–P": 2.35}, "neighbours": {"Co": "6 P (2 at 2.24 and 4 at 2.26 Å) [CoP₆ octahedron, angles 80 to 100°]", "Ru": "6 P at 2.35 Å and 2 Ru at 2.91 Å [RuP₆ octahedron, angles 76 to 104°]", "P1": "1 P at 2.22 Å, 1 Co at 2.24 Å and 2 Ru at 2.35 Å", "P2": "1 P at 2.25 Å, 2 Co at 2.26 Å and 1 Ru at 2.35 Å"}, "shortest_distances_of_other_pairs_Å": {"Co–Co": 2.91}, "lowest_mixture_of_other_formulas": [{"formula": "CoP2", "space_group": "P2_1/c", "share_of_atoms": 0.5, "formation_energy_eV_per_atom": -0.519, "structure_is_from": "the Materials Project"}, {"formula": "RuP2", "space_group": "Pnnm", "share_of_atoms": 0.5, "formation_energy_eV_per_atom": -0.69, "structure_is_from": "the Materials Project"}], "energy_above_that_mixture_meV_per_atom": 34}, "structure": {"cell": {"a": 4.959, "b": 2.906, "c": 5.732, "beta": 89.97}, "sites": [["Co", "1a", 0, 0, 0], ["Ru", "1h", 0.5, 0.5, 0.5], ["P", "2m", 0.1604, 0, 0.6351], ["P", "2n", 0.3209, 0.5, 0.1199]], "relaxed_in": "r²SCAN", "before_relaxation": {"source": "a guess, made by putting other elements into a structure that a learned potential had relaxed, and scaling its cell", "space_group": "P2/m", "cell": {"a": 5.038, "b": 2.866, "c": 5.747, "beta": 90.18}, "sites": [["Co", "1a", 0, 0, 0], ["Ru", "1h", 0.5, 0.5, 0.5], ["P", "2m", 0.1696, 0, 0.6419], ["P", "2n", 0.314, 0.5, 0.1285]]}}, "notes_on_the_results": {"notes": ["Through its 6 P, Co shares edges with 2 Co, and corners with 8 Ru. Through its 6 P, Ru shares edges with 2 Ru, and corners with 8 Co.", "The formation energy is relative to ferromagnetic fcc Co (lower in r²SCAN than its usual form), hcp Ru and black P (measured enthalpies usually start from red P or else from white P, which lies higher).", "No lower state came from starting with parallel or opposed spins."]}, "run_times": {"relaxation_and_ground_state": ["The learned potential PET-OMat, first guess at the structure, which DFT may not use (6 atoms): 8 s on 4 vCPUs (AMD EPYC).", "r²SCAN single point, 9 runs (6 atoms): from 8 s (378 k-points, light settings) to 17 s (1,008 k-points) on 4 vCPUs (AMD EPYC), summing to 97 s.", "r²SCAN single point, 4 runs (12 atoms, spin-polarised, light settings): from 8 s (198 k-points) to 11 s (192 k-points) on 16 vCPUs (AMD EPYC), summing to 36 s.", "r²SCAN relaxation (6 atoms, 448 k-points, 6 steps): 9 s on 16 vCPUs (AMD EPYC).", "r²SCAN single point with band energies (6 atoms, 512 k-points, bands at 706 k-points): 9 s on 16 vCPUs (AMD EPYC).", "Together these used 21 vCPU-minutes."]}}